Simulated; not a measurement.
{"formula": "Co2ZnAl", "space_group": "P4/mmm", "property": "magnetic ordering temperature, exchange couplings and magnons", "method": {"name": "r²SCAN linear response, with a classical Monte Carlo", "program": "The DFT code and UppASD 6.0.2"}, "notes": ["The spins are turned slightly, with all the electrons free to relax, and the energy is mapped on E = −Σ J e·e over pairs of unit vectors, so a positive J favours parallel spins.", "The model leaves out anisotropy, which can hold a collinear order against a small gain.", "The Curie–Weiss temperature is much rougher than an ordering temperature, and can have the wrong sign where couplings compete.", "A coupling's neighbours are the number of such pairs that an atom of its first site has, on average.", "The remaining notes are on the crystal's structure and ground state.", "r²SCAN puts the magnetic metals Cr, Fe and Co too low in energy beside many of their compounds, so one that has been made can seem unstable, most of all where that element is among its competing phases.", "r²SCAN can give a metal moments that are too large, or that the real one lacks, and can choose the wrong order."], "caution": "Some of these results are doubtful; see the notes after them.", "structure": {"cell": {"a": 2.834, "c": 5.736}, "sites": [["Co", "2g", 0, 0, 0.2533], ["Zn", "1c", 0.5, 0.5, 0], ["Al", "1d", 0.5, 0.5, 0.5]], "relaxed_in": "r²SCAN", "starting_structure": "a calculated one from the Alexandria database"}, "values": {"neel_temperature_K": null, "mean_field_temperature_K": null, "curie_weiss_temperature_K": -716, "model_keeps_the_order": false, "magnon_bandwidth_meV": null, "mean_spins_with_what_they_induce_μB": {"Co": 0.67}, "chief_couplings": [{"pair": "Co–Co", "distance_Å": 2.83, "neighbours": 4, "spins": "opposed", "J_meV": -15.3}, {"pair": "Co–Co", "distance_Å": 2.83, "neighbours": 1, "spins": "parallel", "J_meV": 2.4}, {"pair": "Co–Co", "distance_Å": 2.91, "neighbours": 1, "spins": "opposed", "J_meV": -8.5}, {"pair": "Co–Co", "distance_Å": 4.01, "neighbours": 8, "spins": "half opposed", "J_meV": -2.0}, {"pair": "Co–Co", "distance_Å": 4.06, "neighbours": 4, "spins": "parallel", "J_meV": 2.2}, {"pair": "Co–Co", "distance_Å": 5.67, "neighbours": 4, "spins": "parallel", "J_meV": -13.5}, {"pair": "Co–Co", "distance_Å": 5.74, "neighbours": 2, "spins": "opposed", "J_meV": -6.9}, {"pair": "Co–Co", "distance_Å": 8.57, "neighbours": 1, "spins": "opposed", "J_meV": -4.5}]}, "ground_state": {"method": "r²SCAN", "program": "dft", "energy_above_hull_meV_per_atom": 88, "magnetic_order": "antiferromagnetic"}, "notes_on_the_results": {"notes": ["The state that began with all its spins parallel has lost its moments, and lies 13 meV per spin above this order in r²SCAN, which is far less than parallel spins do in the model. So its spins don't follow the model, and none of these values can be relied on.", "In this calculation it is a metal.", "All of one atom's couplings add up to: Co +55.9 meV. In such a sum each counts as positive where it favours this order. The model fades them out between 12 and 24 Å, and each sum is of the faded ones, though the chief couplings are given whole. Couplings that aren't listed change these sums markedly. In the model, parallel spins lie 121 meV per spin above this order, with the structure held.", "Cooled in UppASD, the model ends in a spiral or canted state, 11 meV per spin below this order. That gain is 28.8% of the cooled state's energy. In that state the Co–Co pairs at 2.83 Å that are opposed in this order have a mean cosine of 0.00, and the Co–Co pairs at 5.67 Å that are parallel in this order have a mean cosine of −1.00.", "In a classical Monte Carlo (UppASD) the cooled state orders at 187 K, against 302 K in mean field. Since that state isn't the collinear order that was calculated, neither of its temperatures is given as a value. Couplings from small turns may not hold so far from the calculated order, so they suggest only that turning some spins would lower it. Moments this small change their size as they turn, which the model leaves out, so the temperatures may be wrong by a factor of two or more.", "The response is on a k-mesh of 864 points, with a smearing of 0.1 eV.", "A metal's distant couplings converge slowly. In our test on 142 metals of up to 16 atoms, by the force theorem, a k-mesh 1.5 times as fine, with the couplings faded out by 36 Å, changed the mean-field temperature by a median 1%. It changed those stiffnesses and magnon speeds that we would give as values by a median 3%, and one in ten by over 14%, and it reversed the order's stability against small turns in 9 of the metals."]}, "run_times": {"this_property": ["r²SCAN single point (8 atoms, 147 k-points, spin-polarised, light settings): 7 s on 4 vCPUs (AMD EPYC).", "r²SCAN single point with exchange couplings (8 atoms, 864 k-points, spin-polarised): 12 min on 8 vCPUs (Intel Xeon).", "UppASD, classical Heisenberg Monte Carlo temperature scan with the model's ground state (4 spins and 5,032 couplings per cell, supercells of some thousands of spins): 16 min on 4 vCPUs (AMD EPYC).", "Together these used 2.7 vCPU-hours."]}}